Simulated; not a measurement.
{"formula": "TlVO2F2", "space_group": "P2_1/m", "property": "spin–orbit splittings at the band edges", "method": {"name": "r²SCAN with spin–orbit coupling", "program": "dft", "known_error": "In our tests on 11 semiconductors with no atom heavier than tellurium, r²SCAN's split-off energies were typically 5% under the measured ones (in Carrier and Wei, arXiv:cond-mat/0403409), while its gaps are usually too narrow, and its spin splittings have had only one test against measurement (Sakano et al., arXiv:1205.3005)."}, "notes": ["The bands, and so the gap, were made self-consistent with spin–orbit coupling, with no atom moved.", "The crystal has an inversion, which with time reversal keeps every level twofold, so no band's spins are split.", "Coordinates of k are in the reciprocal axes of the conventional cell.", "The remaining notes are on the crystal's structure and ground state.", "The gap in r²SCAN is typically 20 to 30% too narrow, by our tests."], "structure": {"cell": {"a": 7.017, "b": 3.536, "c": 8.048, "beta": 105.28}, "sites": [["Tl", "2e", 0.1225, 0.25, 0.2631], ["V", "2e", 0.3681, 0.25, 0.8278], ["O", "2e", 0.2157, 0.25, 0.642], ["O", "2e", 0.588, 0.25, 0.1139], ["F", "2e", 0.1695, 0.25, 0.9475], ["F", "2e", 0.6006, 0.25, 0.7574]], "relaxed_in": "r²SCAN", "starting_structure": "a calculated one, made by putting other elements into a structure from the Materials Project or the Crystallography Open Database and relaxing it with the learned potential PET-OMat"}, "values": {"r²SCAN_gap_without_the_coupling_eV": 1.96, "r²SCAN_gap_with_the_coupling_eV": 1.95, "valence_top_at": "near k = (0.5, 0.48, −0.5)", "conduction_bottom_at": "zone-boundary point k = (0.5, 0, 0)", "valence_spin_splitting_meV": 0, "valence_spin_splitting_coefficient_α_eV_Å": 0, "conduction_spin_splitting_meV": 0, "conduction_spin_splitting_coefficient_α_eV_Å": 0}, "ground_state": {"method": "r²SCAN", "program": "dft", "energy_above_hull_meV_per_atom": 19, "magnetic_order": "none"}, "notes_on_the_results": {"notes": ["Without the coupling, neither edge is a threefold level that lies clear of the other bands, so no split-off energy is given.", "The remaining notes are on the crystal's structure and ground state.", "Another structure of this formula, one built by analogy with a form of LiVO₂F₂, in space group P2_1/c, lies 13 meV per atom below the crystal."]}, "run_times": {"this_property": ["r²SCAN+SOC single point with band energies (12 atoms, 48 k-points, with a search for the band edges over many further k-points): 11 s on 16 vCPUs (AMD EPYC)."]}}